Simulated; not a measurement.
{"formula": "Sr5Br8Cl2", "space_group": "P4/n", "property": "lattice thermal conductivity", "of": {"temperature_K": 600}, "method": {"name": "the phonons' Boltzmann equation with three-phonon, four-phonon and isotope scattering, and wave-like tunnelling between branches, on forces from r²SCAN+rVV10", "program": "The DFT code, phono3py 4.13 and FourPhonon 1.3, with our own scripts for the force constants", "known_error": "In our tests near 300 K, some in PBEsol, crystals that were too anharmonic for this method or had imaginary modes came out at 0.3 to 4 times the measured value."}, "notes": ["The crystal is taken as perfectly ordered, and any mixing of its elements on one kind of site, as in a solid solution, would usually lower the conductivity, and greatly if their masses differ widely.", "An element's sites are numbered in the order in which the structure lists them.", "Wavevectors q are in the reciprocal axes of the conventional cell.", "The remaining notes are on the crystal's structure and ground state.", "The gap of a halide in r²SCAN+rVV10 is typically 25 to 35% too narrow, by our tests."], "caution": "Some of these results are doubtful; see the notes after them.", "structure": {"origin_choice": 2, "cell": {"a": 11.449, "c": 6.93}, "sites": [["Sr", "2c", 0.25, 0.25, 0.1331], ["Sr", "8g", 0.0966, 0.6053, 0.2496], ["Br", "8g", 0.0366, 0.3403, 0.3711], ["Br", "8g", 0.0397, 0.1606, 0.8859], ["Cl", "2a", 0.25, 0.75, 0], ["Cl", "2b", 0.25, 0.75, 0.5]], "relaxed_in": "r²SCAN+rVV10", "starting_structure": "a calculated one from the Materials Project"}, "values": {"conductivity_W_per_m_K": null}, "ground_state": {"method": "r²SCAN+rVV10", "program": "dft", "energy_above_hull_meV_per_atom": 0, "magnetic_order": "none"}, "notes_on_the_results": {"notes": ["The conductivity isn't settled, since in displacements as large as thermal motion's at 600 K the cubic forces are 32.1% of the harmonic ones, and we trust force constants of the lattice at rest only up to 30%. The fitted force constants give no imaginary phonon.", "Its phonons' widths are on average 8.3% of their frequencies, where we trust this perturbation theory only up to 8%. The solution itself came to 0.56 W/(m K), as a mean over directions. That and the figures below may be far off, and count as no values. In our tests, crystals that were too anharmonic mostly came out at 0.4 to 0.9 times their measured conductivities, but CuI at 4 times. The force constants were fitted to the forces in 48 randomly displaced supercells, with Born charges found by perturbation theory with r²SCAN.", "By direction, the solution came to 0.59 W/(m K) in the plane of a and b, and 0.50 along c.", "The heat capacity is 1.36 MJ/(m³ K). In displacements as large as classical thermal motion's, the cubic forces are 32% of the harmonic ones. The strongest bonds set that figure, which says little of a loosely held atom. Over all the modes, most of which carry little heat, the phonons' widths are on average 8.3% of their frequencies. Four-phonon collisions make 14% of the scattering of those that carry the heat.", "Half of the heat is carried by phonons below 30 cm⁻¹, and nine tenths below 93, in a spectrum that reaches 215. Half is carried by free paths of over 6.8 nm, in modes that hold 0.73% of the heat capacity. Half is carried by phonons that are faster than 1.7 km/s, and half by those that live longer than 3.3 ps. These medians follow whichever modes still carry the heat, so more scattering can raise them.", "By frequency, in steps of 20 cm⁻¹ from zero, the shares of the heat are 25, 44, 12, 6, 4, 2, 2 and 1%, with 4% above 160. By branch, counted from the lowest at each wavevector, the first 6 carry 27, 19, 22, 3, 4 and 2%, and the other 84 together 23%.", "These are the 8 modes with the largest shares of the heat on this mesh of 175 wavevectors, each with its number of equivalent wavevectors, its frequency, speed and lifetime, and their joint share: branch 3 at q = (1/5, 0, 0), ×4, 22 cm⁻¹, 3.6 km/s, 6.2 ps, 5.5%; branch 1 at q = (1/5, 0, 1/7), ×8, 16 cm⁻¹, 1.7 km/s, 14 ps, 5.4%; branch 3 at q = (1/5, 0, 1/7), ×8, 30 cm⁻¹, 3.1 km/s, 3.5 ps, 4.5%; branch 1 at q = (1/5, 0, 0), ×4, 11 cm⁻¹, 1.9 km/s, 17 ps, 4.1%; branch 3 at q = (0, 0, 1/7), ×2, 20 cm⁻¹, 2.9 km/s, 11 ps, 3.6%; branch 2 at q = (1/5, 0, 1/7), ×8, 18 cm⁻¹, 1.9 km/s, 5.9 ps, 2.8%; branch 2 at q = (1/5, 0, 0), ×4, 12 cm⁻¹, 2.1 km/s, 9.7 ps, 2.8%; branch 1 at q = (1/5, 1/5, 1/7), ×8, 19 cm⁻¹, 1.7 km/s, 7.8 ps, 2.6%. The modes nearest Γ also stand for the longer waves that the mesh misses, so their shares, and those of the lowest frequencies, depend on the mesh.", "It would be 9% higher without four-phonon scattering, the same with one isotope of each element, and the same by relaxation times. Tunnelling between modes gives 52% of it, or 0.29 W/(m K), which is left out of the shares of the heat above. Our own correction for the longest sound waves, which phono3py's mesh samples poorly, gives 8% of the conductivity. In grains of 100 nm, whose walls scatter every phonon, it is 0.53 W/(m K), or 95% as much. That includes 0.29 W/(m K) of tunnelling, which was calculated again with the walls' scattering added to the modes' widths. Of the heat in those grains, tunnelling aside, half is carried below 31 cm⁻¹ and nine tenths below 99, and the lowest three branches carry 65%. With tunnelling, the conductivity within such a grain is 0.56 W/(m K) along a, 0.56 along b and 0.46 along c. Tunnelling isn't calculated again for the mean values without four-phonon scattering and with one isotope of each element, but is held at 0.29 W/(m K).", "By the fitted force constants, the lowest optical mode at Γ is 48 cm⁻¹, moving the atoms mostly along c, with 81% of its kinetic energy on Br (50% on Br1 and 30% on Br2) and 18% on Sr (18% on Sr2); and the lowest mode of the waves that double the cell, at X, is 27 cm⁻¹, moving the atoms mostly along c, with 57% of its kinetic energy on Br (29% on Br1 and 29% on Br2) and 37% on Sr (29% on Sr2). Under 40 cm⁻¹ the fit can be off by tens of cm⁻¹, and can hide a weak instability. A mode can be low because its atoms are heavy, so these shares needn't show which atom is held most loosely.", "At 600 K its phonons are strongly damped. Heat then also shifts their frequencies, which is left out, and can change the value by a third or more.", "A separate calculation of its harmonic spectrum, by frozen waves, found no imaginary mode at its own wavevectors."]}, "run_times": {"this_property": ["Drawing of randomly displaced supercells: 2 s on 4 vCPUs (Intel Xeon).", "r²SCAN+rVV10 single point, 52 runs: from 10 s (90 atoms, 1 k-point) to 46 s (150 atoms, 2 k-points) on 16 vCPUs, summing to 18 min.", "r²SCAN DFPT permittivity and Born charges with their ground state (30 atoms, 12 k-points, further k-points of its own for the field's response): 29 s on 16 vCPUs (AMD EPYC).", "phono3py and FourPhonon, phonon Boltzmann transport with three-phonon scattering and randomly sampled four-phonon processes, after a fit of force constants to given forces (30 atoms, 175 three-phonon q-points): 4.8 min on 16 vCPUs (AMD EPYC).", "Together these used 6.3 vCPU-hours."]}}